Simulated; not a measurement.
{"formula": "Cs2NpTa3O12", "space_group": "R-3m", "property": "band gap", "method": {"name": "HSE06, without phonons or spin–orbit coupling, but for the values that name the coupling", "program": "dft", "known_error": "In our three tests on gaps that end in an empty f level, HSE06 without spin–orbit coupling lay 0 to 1.1 eV above the measured optical gap."}, "notes": ["HSE06's band edges were sought on its k-mesh, at points where the ground state's bands lie at or near their edges, and where its own levels pointed to a narrower gap. So a place that symmetry doesn't fix is usually taken from those bands, and is only rough.", "The change that spin–orbit coupling makes to the gap is from HSE06 made self-consistent with it.", "Coordinates of k are in the reciprocal axes of the conventional cell."], "values": {"band_gap_eV": 2.45, "gap_type": "direct", "valence_top_at": "near k = (0.35, 0.35, 0)", "conduction_bottom_at": "near k = (0.35, 0.35, 0)", "least_direct_gap_eV": 2.45, "band_gap_with_spin_orbit_eV": 2.16, "gap_type_with_spin_orbit": "indirect", "least_direct_gap_with_spin_orbit_eV": 2.22}, "structure": {"cell": {"a": 7.413, "c": 18.787}, "sites": [["Cs", "6c", 0, 0, 0.3859], ["Np", "3a", 0, 0, 0], ["Ta", "9d", 0.5, 0, 0.5], ["O", "18h", 0.1244, 0.8756, 0.1847], ["O", "18h", 0.1271, 0.8729, 0.9378]], "relaxed_in": "r²SCAN", "starting_structure": "a calculated one from the Alexandria database"}, "ground_state": {"method": "r²SCAN", "program": "dft", "energy_above_hull_meV_per_atom": 12, "band_gap_eV": 0.89, "band_gap_with_spin_orbit_eV": 0.76, "magnetic_order": "none"}, "notes_on_the_results": {"notes": ["The conduction bands are as low at Γ, to within 0.01 eV."]}, "run_times": {"this_property": ["HSE06 single point with band energies, 2 runs (18 atoms, bands at 3 k-points): 69 s (16 k-points) and 2.8 min (4×4×4 k-mesh) on 16 vCPUs (Intel Xeon).", "HSE06+SOC single point with band energies (18 atoms, 16 k-points, bands at 3 k-points): 5.4 min on 16 vCPUs (Intel Xeon).", "Together these used 2.5 vCPU-hours."]}}